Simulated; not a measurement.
{"formula": "Sr5Al5Sb", "space_group": "P-6m2", "property": "Bader charges", "method": {"name": "r²SCAN, with Bader's analysis of the density", "program": "our DFT code", "known_error": "In our tests on over 100 crystals, our DFT code's and VASP's mean charges of an element differed by 0.01 e in the median, and by about 0.3 e at most, in perchlorates, where our DFT code's match a calculation with all the electrons."}, "notes": ["Sites are numbered by element in the order of the structure's list, and are given only where an element's atoms differ by 0.05 e or more.", "A Bader charge is not an oxidation state: in a salt it's usually smaller, and in an alloy it also counts how the atoms share the space.", "Our own script averages the atoms' charges, and gives any maximum of the density on a bond between two like atoms of a non-metal or metalloid to those atoms.", "Electrons between the atoms, as in an electride, count as an atom's unless the density has a maximum there.", "The values leave out spin–orbit coupling."], "caution": "The crystal's structure or ground state is in some doubt; see the notes after the results.", "structure": {"cell": {"a": 5.818, "c": 10.802}, "sites": [["Sr", "1a", 0, 0, 0], ["Sr", "2h", "1/3", "2/3", 0.3259], ["Sr", "2i", "2/3", "1/3", 0.2089], ["Al", "2g", 0, 0, 0.3077], ["Al", "3k", 0.8267, 0.1733, 0.5], ["Sb", "1c", "1/3", "2/3", 0]], "relaxed_in": "r²SCAN", "starting_structure": "a calculated one, made by putting other elements into a structure from the Materials Project or the Crystallography Open Database and relaxing it with the learned potential PET-OMat"}, "values": {"mean_charges_e": {"Sr": 1.25, "Al": -0.83, "Sb": -2.11}, "charges_of_unlike_sites_e": {"Sr1": 1.3, "Sr2": 1.22, "Sr3": 1.25, "Al1": -1.22, "Al2": -0.57}, "mean_basin_volumes_Å3": {"Sr": 22.3, "Al": 28.8, "Sb": 61.5}}, "ground_state": {"method": "r²SCAN", "program": "our DFT code", "energy_above_hull_meV_per_atom": 18, "magnetic_order": "none"}, "notes_on_the_results": {"notes": ["The remaining notes are on the crystal's structure and ground state.", "The ground state's bands, in r²SCAN, touch or overlap only slightly, and that functional can close a real gap."]}, "run_times": {"this_property": ["Our DFT code, r²SCAN single point with Bader charges (11 atoms, 405 k-points): 39 s on 4 vCPUs (AMD EPYC)."]}}